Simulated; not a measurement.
{"property": "migration barrier of a dopant or an impurity", "host": "CoSi2", "host_structure": "fluorite-type", "guest": "Mg", "defect": "Mg on a site of Co, paired with a vacancy of Co", "definition": "The highest point of the lowest path that was found on which the guest can travel without end in at least one direction, counted from the defect's lowest form (a form is a relaxed local minimum). As for diffusion in equilibrium, the path needn't pass through that form, though a guest that starts there has to get out of it first. In r²SCAN that form isn't the plain pair here, but the same atoms rearranged: Mg 0.4 Å from a site of Si, with a site of Co empty 2.3 Å from its own, and a host atom on another element's site. Only paths on which the vacancy stays within 5.2 Å of the guest's site count, so the path has any way that the vacancy needs round the guest as well as their exchange. At most one host atom may be on a site of another element, and it has to stay near the guest. It leaves out the energy to form the vacancy.", "method": "Plane-wave PAW DFT in our DFT code, on the host's r²SCAN lattice, with the supercell fixed and all atoms free. Forms were relaxed from many starts and joined by climbing-image elastic bands, in r²SCAN at 420 eV, in 96 sites with 2×2×2 k-points. In all it took 46 relaxations and 75 bands in r²SCAN. r²SCAN's barrier is from single points on the deciding structures, at 520 eV with 5×5×5 k-points. It has no spin polarisation. There is no zero-point, thermal, spin–orbit or added dispersion term.", "known_errors": "r²SCAN missed 10 measured activation energies of solutes in Cu and Al by 0.23 eV on average (at worst 0.56 too low). No other host was checked. The search can miss a lower form or path. A second one, with other random starts and twice the effort, moved 3 of 97 barriers by over 0.1 eV. VASP, on the same structures, came within 0.02 eV of 18 r²SCAN barriers of closed-shell defects in hosts with a gap, on average, and 0.11 at worst.", "migration_barrier_eV": {"r2SCAN": 3.27}, "r2SCAN_barrier_is_for_travel": "in all three dimensions", "highest_hop_in_which_the_guest_moves": {"top_over_the_lowest_form_eV": {"r2SCAN": 2.96}, "top_over_its_own_lower_end_in_r2SCAN_as_relaxed_eV": 1.44}, "directions": {"about": "These are r²SCAN's as relaxed, and those by extent count from form A. Directions and planes are in the conventional cell, and stand for their equivalents, which together may span more dimensions than one path does. All but the lowest had a lighter search, and so are upper bounds.", "r2SCAN_barriers_by_extent_of_travel_eV": {"in all three dimensions": 3.25}, "r2SCAN_top_of_the_lowest_path_over_the_lowest_pair_with_no_antisite_eV": 2.54}, "path": {"about": "Structures and energies here are r²SCAN's as relaxed, before the final single points, and energies count from form A. A letter stands for all of a form's copies by symmetry, and a hop may be taken either way. Up to five of the lowest forms are listed, with those on the path. Other atoms than those named may lie well off their sites.", "forms": {"A": {"r2SCAN_energy_eV": 0.0, "is": "Mg 0.4 Å from a site of Si, with a site of Co empty 2.3 Å from its own, and a host atom on another element's site. Nearest to the guest are 2 Co at 2.48 Å and 7 Si at 2.56 to 2.99 Å."}, "B": {"r2SCAN_energy_eV": 0.71, "is": "Mg between the sites, which leaves two sites empty, 3.8 Å apart. Nearest to the guest are 8 Si at 2.47 to 2.64 Å and 5 Co at 2.54 to 2.74 Å."}, "C": {"r2SCAN_energy_eV": 0.93, "is": "Mg on a site of Co, with a site of Co empty 3.8 Å from its own. Nearest to the guest are 8 Si at 2.52 to 2.63 Å."}, "D": {"r2SCAN_energy_eV": 1.19, "is": "Mg between the sites, which leaves two sites empty, 3.8 Å apart. Nearest to the guest are 8 Si at 2.45 to 2.50 Å and at least 4 Co at 2.52 to 2.58 Å."}, "E": {"r2SCAN_energy_eV": 1.44, "is": "Mg 0.5 Å from a site of Si, with a site of Co empty 2.3 Å from its own, and a host atom on another element's site. Nearest to the guest are 6 Si at 2.45 to 2.99 Å and 2 Co at 2.49 to 2.60 Å."}, "F": {"r2SCAN_energy_eV": 1.96, "is": "Mg on a site of Co, with a site of Co empty 3.8 Å from its own. Nearest to the guest are 1 Co at 2.48 Å and 8 Si at 2.50 to 2.65 Å."}, "G": {"r2SCAN_energy_eV": 2.08, "is": "Mg 0.7 Å from a site of Si, with a site of Co empty 2.3 Å from its own, and a host atom on another element's site. Nearest to the guest are 5 Si at 2.46 to 2.61 Å, 1 Co at 2.53 Å and 1 Co at 2.78 Å."}}, "hops": [{"hop": 1, "between": ["C", "A"], "largest_moves": "Si by 1.9 Å and Mg by 1.7 Å", "r2SCAN_energies_along_it_eV": [0.93, 0.96, 1.03, 1.11, 0.97, 0.52, 0.19, 0.0]}, {"hop": 2, "between": ["D", "C"], "largest_moves": "Mg by 2.5 Å", "r2SCAN_energies_along_it_eV": [1.19, 1.43, 2.13, 2.54, 2.19, 1.56, 1.05, 0.93]}, {"hop": 3, "between": ["C", "F"], "largest_moves": "Co by 2.5 Å", "r2SCAN_energies_along_it_eV": [0.93, 1.01, 1.59, 2.64, 3.25, 2.84, 2.22, 1.96], "is_the_highest": true}, {"hop": 4, "between": ["F", "E"], "largest_moves": "Mg by 2.2 Å and Si by 2.2 Å", "r2SCAN_energies_along_it_eV": [1.96, 2.21, 2.68, 2.88, 2.67, 2.3, 2.0, 1.61, 1.44]}, {"hop": 5, "between": ["E", "G"], "largest_moves": "Si by 1.8 Å and Mg by 0.4 Å", "r2SCAN_energies_along_it_eV": [1.44, 1.64, 2.08, 2.27, 2.19, 2.08]}], "a_sequence_of_hops_that_repeats": [1, 2, 2, 3, 4, 5, 5, 4, 3, 1], "at_the_highest_saddle": "Nearest to the guest are 8 Si at 2.49 to 2.66 Å and 1 Co at 2.70 Å."}, "r2SCAN_as_relaxed_by_sites_in_the_supercell_eV": {"96": 3.25}, "structures": {"about": "The cells are the host's r²SCAN ones. The atoms are those within 4.5 Å of the guest, in Å from it, as r²SCAN relaxed them. The saddle needn't lie beside the lowest form.", "space_group": "Fm-3m (225)", "conventional_cell_ang": [[5.315, 0.0, 0.0], [0.0, 5.315, 0.0], [0.0, 0.0, 5.315]], "supercell_ang": [[0.0, -10.63, 0.0], [-10.63, 0.0, 0.0], [0.0, 0.0, -10.63]], "lowest_form": ["Mg 0.00 0.00 0.00", "Co 1.12 1.62 -1.50", "Co -1.62 -1.12 -1.50", "Si -1.60 1.60 1.19", "Si 2.54 0.37 -0.24", "Si -0.36 -2.54 -0.24", "Si -0.23 0.23 2.63", "Si -0.27 0.27 -2.79", "Si -2.98 0.18 -0.25", "Si -0.18 2.98 -0.25", "Si 2.36 -2.36 -0.17", "Si 2.38 0.31 2.46", "Si -0.31 -2.38 2.46", "Si 2.40 0.28 -2.85", "Si -0.28 -2.40 -2.85", "Si -2.97 -2.42 -0.16", "Si 2.42 2.97 -0.16", "Si -0.20 3.05 2.61", "Si -3.05 0.20 2.61", "Si -2.93 0.25 -2.83", "Si -0.25 2.93 -2.83", "Co 3.72 -1.06 -1.48", "Co 1.06 -3.72 -1.48", "Si 2.36 -2.36 2.46", "Co 3.73 1.61 1.18", "Co -1.61 -3.73 1.18", "Co -1.61 -1.05 3.81", "Co 1.05 1.61 3.81", "Si -3.03 3.03 -0.26", "Si 2.39 -2.39 -2.83", "Co 1.06 -1.06 -4.15"], "highest_saddle": ["Mg 0.00 0.00 0.00", "Si 1.73 1.43 1.08", "Si -1.61 1.65 0.93", "Si -1.32 -1.69 1.29", "Si -1.46 1.46 -1.49", "Si 1.60 1.31 -1.55", "Si -1.31 -1.57 -1.59", "Si 1.55 -1.66 1.26", "Si 1.54 -1.50 -1.56", "Co 0.07 1.17 2.43", "Co -2.37 -0.03 2.38", "Co 2.65 -0.09 2.44", "Co 0.10 2.52 -2.76", "Co -2.51 -0.08 -2.78", "Co -2.54 -2.81 -0.16", "Co 0.13 -2.86 2.51", "Co 2.89 2.65 -0.21", "Co 0.13 -2.75 -2.84", "Co 2.79 -2.80 -0.18", "Co 2.79 -0.10 -2.84", "Si -1.22 3.90 1.17", "Si -1.21 -1.48 3.82", "Si -3.93 1.22 1.17", "Si -3.86 -1.43 1.16", "Si 1.54 3.92 1.12", "Si -3.92 1.22 -1.51", "Si 1.46 -1.50 3.84", "Si -1.22 3.94 -1.54", "Si -3.88 -1.45 -1.49", "Si -1.40 1.23 4.01", "Si 1.50 3.91 -1.53", "Si 1.61 1.24 3.98", "Si 4.14 1.23 1.16", "Si -1.20 1.22 -4.14", "Si -1.22 -4.15 1.16"]}, "warnings_in_any_run_including_those_set_aside": {"cutoff_below_recommended": "The cutoff of 420 eV is below the recommended 500 eV.", "neb_end_point": "The first end point is at least 0.788 eV higher than another geometry on the same side of the energy maximum, so the barrier from this end point is underestimated."}, "run_times": ["a stretch of the search, which is many r²SCAN relaxations and elastic bands, in our DFT code, 6 runs (95 atoms): 487 to 6,732 s each on 16 vCPUs (AMD EPYC).", "r²SCAN single point, at the higher cutoff and on the finer mesh, in our DFT code, 4 runs (95 atoms): 303 to 418 s each on 16 vCPUs (AMD EPYC)."]}